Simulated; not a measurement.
{"formula": "FeRh5Pt4", "space_group": "P4/mmm", "property": "relaxed structure and formation energy", "method": {"name": "r²SCAN", "program": "dft", "known_error": "On magnetic metals in our tests, it missed measured formation enthalpies by 0.08 eV per atom and volumes by 2% on average. Its competing phases and elements may have used any of our builds. Put on one zero, their energies agreed within 0.13 meV per atom in nine of ten, but about one magnetic run in fifty ended in another state."}, "notes": ["A learned potential took the relaxation's first steps, and DFT finished it. No distortion of lower symmetry was looked for, except any that an order of spins or orbitals brings, so the crystal may be unstable against one.", "The values with spin–orbit coupling rest on a further run, with no atom moved and the spins started along c. All the others leave it out.", "The hull is built from a list of measured and predicted phases of these elements, in the same method. Most of those were relaxed by a learned potential and then loosely by DFT, which in a few left the potential's cell as it was.", "In our tests the cohesive energies of 22 transition metals missed by 0.4 eV per atom on average, and a compound carries its elements' errors in proportion.", "The states at the Fermi level are averaged over about 0.1 eV.", "A label such as Rh1 counts that element's sites, in the structure's order.", "The formation energy is relative to ferromagnetic bcc Fe, fcc Rh and fcc Pt.", "Our list of phases has no other structure of this formula, so none was compared.", "r²SCAN puts the magnetic metals Cr, Fe and Co too low in energy beside many of their compounds, so one that has been made can seem unstable, most of all where that element is among its competing phases. In our tests, the formation energies of CoSb, Co₂P, Zr₂Co, HfCo₂, FeGe, FeSi and Cr₃Si lay about 0.1 to 0.2 eV per atom above measured ones, but those of Pt's alloys with Cr or Fe (CrPt₃, FePt, FePt₃ and Fe₃Pt) lay about as far below.", "r²SCAN can give a metal moments that are too large, or that the real one lacks, and can choose the wrong order."], "caution": "Some of these results are doubtful; see the notes after them.", "structure": {"cell": {"a": 2.74, "c": 18.94}, "sites": [["Fe", "1a", 0, 0, 0], ["Rh", "1d", 0.5, 0.5, 0.5], ["Rh", "2h", 0.5, 0.5, 0.0892], ["Rh", "2h", 0.5, 0.5, 0.2963], ["Pt", "2g", 0, 0, 0.1944], ["Pt", "2g", 0, 0, 0.3979]], "relaxed_in": "r²SCAN", "before_relaxation": {"source": "a calculated one from the Alexandria database", "space_group": "P4/mmm", "cell": {"a": 2.753, "c": 19.212}, "sites": [["Fe", "1a", 0, 0, 0], ["Rh", "1d", 0.5, 0.5, 0.5], ["Rh", "2h", 0.5, 0.5, 0.0901], ["Rh", "2h", 0.5, 0.5, 0.2963], ["Pt", "2g", 0, 0, 0.1944], ["Pt", "2g", 0, 0, 0.3981]]}}, "values": {"formation_energy_eV_per_atom": -0.053, "energy_above_hull_meV_per_atom": 76, "cohesive_energy_eV_per_atom": 5.51, "band_gap_eV": 0.0, "states_at_fermi_level_per_eV_per_atom": 1.47, "unenhanced_sommerfeld_coefficient_mJ_per_K2_per_mol_of_atoms": 3.46, "density_g_per_cm3": 15.77, "volume_Å3_per_atom": 14.22, "magnetic_order": "antiferromagnetic", "kind_of_order_is_decided_in_this_method": true, "net_moment_μB_per_formula_unit": 0.0, "formation_energy_with_spin_orbit_eV_per_atom": -0.061, "band_gap_with_spin_orbit_eV": 0.0, "states_at_fermi_level_with_spin_orbit_per_eV_per_atom": 1.36, "dimensions_of_bonding": 3, "is_polar": false, "nearest_neighbours_Å": {"Fe–Rh": 2.57, "Rh–Pt": 2.73}, "neighbours": {"Fe": "8 Rh at 2.57 Å and 4 Fe at 2.74 Å [cuboctahedron]", "Rh1": "8 Pt at 2.74 Å and 4 Rh at 2.74 Å [cuboctahedron]", "Rh2": "4 Fe at 2.57 Å, 4 Rh at 2.74 Å and 4 Pt at 2.78 Å [cuboctahedron]", "Rh3": "8 Pt at 2.73 Å and 4 Rh at 2.74 Å [cuboctahedron]", "Pt1": "8 Rh (4 at 2.73 and 4 at 2.78 Å) and 4 Pt at 2.74 Å [cuboctahedron]", "Pt2": "8 Rh (4 at 2.73 and 4 at 2.74 Å) and 4 Pt at 2.74 Å [cuboctahedron]"}, "shortest_distances_of_other_pairs_Å": {"Fe–Pt": 3.68}, "lowest_mixture_of_other_formulas": [{"formula": "Rh5Pt", "space_group": "Cmmm", "share_of_atoms": 0.6, "formation_energy_eV_per_atom": -0.017, "structure_is_from": "Alexandria"}, {"formula": "FePt3", "space_group": "Pm-3m", "share_of_atoms": 0.4, "formation_energy_eV_per_atom": -0.297, "structure_is_from": "the Materials Project"}], "energy_above_that_mixture_meV_per_atom": 76}, "notes_on_the_results": {"notes": ["In its magnetic order, a distortion shifts atoms by up to 0.03 Å, which is averaged out in the structure that is given."]}, "run_times": {"relaxation_and_ground_state": ["The learned potential PET-OMat, first guess at the structure, which DFT may not use (10 atoms): 11 s on 4 vCPUs (AMD EPYC).", "r²SCAN single point, 8 runs (10 atoms): from 23 s (72 k-points, spin-polarised) to 86 s (400 k-points, spin-polarised, light settings) on 4 vCPUs (Intel Xeon), summing to 7.6 min.", "r²SCAN single point, 12 runs (spin-polarised): from 12 s (20 atoms, 169 k-points, light settings) to 3.0 min (20 atoms, 400 k-points) on 16 vCPUs, summing to 14 min.", "r²SCAN relaxation, 6 runs (spin-polarised): from 17 s (10 atoms, 256 k-points, 4 steps) to 4.8 min (40 atoms, 200 k-points, 5 steps) on 16 vCPUs, summing to 9.5 min.", "r²SCAN relaxation (20 atoms, 196 k-points, spin-polarised, 4 steps): 24 min on 16 vCPUs (Intel Xeon).", "r²SCAN single point, 2 runs (20 atoms, 324 k-points, spin-polarised): 8.2 to 12 min each on 16 vCPUs (Intel Xeon).", "r²SCAN single point with band energies (40 atoms, 200 k-points, bands at 110 k-points, spin-polarised): 4.6 min on 16 vCPUs (Intel Xeon).", "r²SCAN single point with density of states (40 atoms, 32 k-points, 256-point k-mesh for the density of states, spin-polarised): 3.2 min on 16 vCPUs (Intel Xeon).", "r²SCAN+SOC single point with density of states (40 atoms, 32 k-points, 256-point k-mesh for the density of states): 9.2 min on 16 vCPUs (Intel Xeon).", "Together these used 23 vCPU-hours."]}}